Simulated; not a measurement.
{"material": "amorphous SiO₂/largely crystalline HfO₂ with an oxide layer of 75% Nb and 25% Mo", "family": "dipole layers between amorphous silica and largely crystalline hafnia", "design": {"dopant": "Mo", "codopant": "Nb", "share": 75}, "added_cations_1e14_per_cm2": {"Mo": 1.81, "Nb": 5.44}, "method": "Learned potentials made this structure. NEP89 quenched the two films, and PET-MAD relaxed them, and then, with every mass set to 25 u, melted the middle of the stack at 5000 K, held it at 3200 K for 4.5 ps, cooled it to 1400 K in 9 ps and then to 100 K, and relaxed it. r²SCAN at 500 eV (PAW, Γ point, dipole correction) then relaxed it for up to 12 steps, towards 0.12 eV/Å. Atoms tagged 0 stayed where the potentials put them, and those tagged 2 moved as one body. The undoped stacks' and crystalline oxides' values were calculated beforehand in the DFT code, with the same PAW files. A threshold shift is the vacuum step of a blank, which is the same stack with a layer of HfO₂, less this stack's.", "check_against_measurements": "This method missed its check: for six elements, differences between mean shifts were 0.32 V off, where 0.25 was allowed and predicting no change gives 0.44. That supports a large change's direction, and not its size. The other quantities are unchecked. No measured shift was compared for Mo. No measured shift was compared for Nb.", "limits": "There is no silicon channel, gate metal or fixed charge, and the layer was put at the interface by hand. The potentials have no explicit long-range electrostatics. PET-MAD's energies favour large dipoles more than r²SCAN's do, so it probably exaggerates differences between layers. The slab's free faces can set its gap. The melt's height is fixed by an assumed volume for each oxide, which the added thickness mostly repeats.", "note": "This is one small glass. Its step scatters from glass to glass by 0.6 to 1.2 V, depending on the layer, so only the mean of many is a prediction. A state's shares are as the DFT code divides it among the atoms, and another division would give other shares.", "zero_of_the_shifts": "The blank only adds HfO₂ to HfO₂, which should shift nothing, yet its vacuum step lies 0.26 ± 0.05 V from that of the stack with no layer, for an unknown cause. So the zero of these shifts is unsure by about that much, and those from the blank were mostly more negative than the measured ones. This layer's mean shift is negative from the blank and positive from the stack with no layer, so the calculation doesn't show which way it moves a threshold.", "threshold_shift_of_all_cells_V": {"mean": -0.178, "standard_error": 0.065, "cells": 124, "mean_from_the_stack_with_no_layer": 0.084}, "r2SCAN": {"vacuum_step_hafnia_less_silica_eV": 0.137, "slab_gap_eV": 1.423, "highest_filled_state_shares": {"O": 0.95, "Si": 0.0, "Hf": 0.05, "Mo": 0.0, "Nb": 0.0}, "lowest_empty_state_shares": {"O": 0.42, "Si": 0.02, "Hf": 0.0, "Mo": 0.55, "Nb": 0.01}, "threshold_shift_V": -1.827, "largest_force_left_eV_per_angstrom": 0.095, "dopants": {"Mo": {"effective_coordination_number": 4.08, "oxygen_bond_angstrom": 1.803, "share_of_its_oxygens_on_Si": 0.3, "share_of_its_oxygens_on_Hf": 0.1}, "Nb": {"effective_coordination_number": 4.38, "oxygen_bond_angstrom": 1.911, "share_of_its_oxygens_on_Si": 0.15, "share_of_its_oxygens_on_Hf": 0.63}}, "Si_O_Si_bridges": 44, "oxygens_on_one_Si": 8, "O_O_bonds": 0}, "structure_from_the_learned_potentials": {"cell_angstrom": [10.5, 10.5, 30.0], "elements": "O O O O O O O O O Si O O Si Si O Si Si Si O O O O O O O Si O O O O O Si O O O O O O O O O O Si Si Si O Si O O O Si O O O Si Si O O Si Si Si O Si O Si Si O O Si O Si Si O Hf O O O O O O O Hf Hf O O O Hf Hf O Hf O O O Hf Hf O Hf O O O Hf O O O O O O Hf O O O O Hf O O Hf O Hf Hf O O O O Hf O Hf O O O O O Hf O Hf Hf O Hf Hf O Hf O Hf O O Mo O O Nb O O Nb O Nb O O O O Nb O O Mo O O O O O O O O Nb Nb O O", "tags": "10010001001010111010110111011000110111100011001000000010111011111011000022212112122111212112221111111212121121222111112212211211122222122122212211111111111111111111111111111", "positions_angstrom": [[2.622, 2.433, 10.182], [7.977, 2.748, 6.913], [0.426, 9.484, 7.495], [2.447, 6.798, 12.129], [2.584, 2.646, 5.785], [4.185, 0.449, 6.246], [9.515, 9.741, 5.308], [1.602, 5.7, 9.917], [2.039, 4.202, 7.811], [7.746, 1.691, 8.108], [8.073, 0.477, 11.529], [6.371, 1.012, 7.651], [2.671, 0.968, 9.476], [0.568, 9.525, 5.868], [5.255, 4.098, 13.833], [5.359, 5.238, 9.785], [1.572, 5.62, 11.512], [9.56, 9.828, 8.283], [8.141, 8.278, 11.798], [1.297, 8.131, 5.371], [8.297, 6.472, 10.062], [4.145, 0.333, 9.83], [8.597, 4.931, 5.671], [6.407, 8.968, 10.229], [7.551, 2.22, 9.633], [2.458, 2.628, 11.78], [0.085, 3.268, 6.283], [3.174, 10.041, 15.678], [5.884, 6.547, 10.629], [8.351, 9.051, 7.527], [9.152, 0.88, 8.113], [5.559, 10.349, 6.904], [3.875, 2.409, 12.51], [2.295, 9.465, 12.422], [2.138, 6.81, 7.547], [1.512, 0.062, 10.186], [9.457, 9.388, 9.823], [6.494, 2.486, 12.091], [9.007, 3.02, 11.685], [9.245, 4.48, 8.255], [2.243, 1.184, 7.937], [7.773, 6.522, 7.622], [7.171, 7.56, 10.671], [3.271, 8.216, 12.107], [9.147, 3.828, 6.747], [1.614, 5.299, 5.488], [5.176, 3.37, 12.375], [8.038, 7.598, 5.285], [1.598, 0.23, 5.535], [6.657, 4.666, 8.882], [1.607, 3.85, 6.293], [4.051, 5.562, 8.805], [10.165, 6.702, 6.651], [6.602, 9.758, 5.764], [7.746, 2.011, 11.214], [1.216, 6.734, 6.212], [1.408, 1.517, 12.33], [4.274, 8.222, 13.35], [4.895, 9.361, 9.72], [2.69, 1.112, 6.368], [8.233, 3.005, 16.096], [1.929, 4.136, 12.074], [8.949, 9.624, 11.348], [3.89, 8.402, 10.593], [1.234, 10.478, 11.798], [8.066, 5.465, 8.803], [4.925, 4.254, 11.014], [4.968, 8.417, 16.836], [8.619, 6.443, 6.249], [5.19, 9.317, 8.136], [2.451, 5.576, 8.559], [8.099, 9.102, 5.915], [5.536, 3.972, 22.897], [4.067, 7.473, 24.285], [2.771, 2.226, 24.66], [4.081, 5.384, 20.337], [5.213, 9.222, 24.71], [4.011, 1.958, 16.873], [8.076, 4.608, 16.026], [8.066, 3.974, 22.707], [5.691, 9.844, 14.772], [6.653, 5.722, 23.188], [1.402, 2.226, 23.185], [1.219, 4.005, 19.456], [6.847, 5.804, 20.918], [0.535, 5.629, 17.479], [1.403, 9.224, 23.182], [8.929, 5.927, 17.241], [10.464, 2.222, 24.711], [0.112, 9.559, 19.324], [7.146, 2.228, 21.198], [2.772, 9.227, 24.657], [2.77, 5.729, 24.658], [4.066, 0.472, 24.287], [8.093, 3.96, 20.593], [9.877, 7.518, 18.891], [2.819, 3.811, 20.632], [0.985, 9.389, 17.398], [7.484, 8.934, 18.886], [9.571, 2.626, 20.564], [2.89, 0.463, 20.476], [2.816, 7.474, 22.7], [1.627, 2.659, 17.431], [5.211, 5.722, 24.71], [9.283, 4.409, 18.729], [8.021, 5.725, 24.664], [3.921, 2.368, 19.744], [5.517, 2.075, 18.377], [0.286, 3.975, 22.898], [6.775, 9.132, 21.137], [0.287, 7.475, 22.897], [10.465, 9.224, 24.71], [9.317, 7.474, 24.29], [9.888, 7.311, 16.074], [2.415, 7.595, 15.717], [5.704, 5.552, 19.069], [9.785, 2.719, 16.642], [5.562, 9.32, 18.903], [4.065, 3.972, 24.288], [8.067, 0.474, 22.705], [9.316, 9.237, 20.833], [8.023, 2.226, 24.665], [8.068, 7.473, 22.706], [10.381, 2.451, 18.806], [1.69, 5.848, 21.069], [6.654, 2.224, 23.19], [1.543, 9.368, 20.817], [1.916, 7.204, 18.926], [4.853, 7.408, 19.2], [2.816, 0.475, 22.701], [5.538, 0.474, 22.898], [9.319, 0.473, 24.288], [0.288, 0.474, 22.894], [1.402, 5.726, 23.184], [3.236, 7.418, 20.479], [5.213, 2.223, 24.715], [6.654, 9.224, 23.187], [7.887, 0.349, 20.578], [5.54, 7.473, 22.897], [9.316, 3.974, 24.291], [8.022, 9.227, 24.663], [8.115, 7.615, 20.366], [2.814, 3.974, 22.703], [10.464, 5.724, 24.712], [9.448, 4.441, 12.776], [7.429, 6.416, 18.447], [5.933, 0.21, 17.311], [0.411, 5.794, 19.572], [3.611, 10.423, 18.446], [10.305, 3.946, 14.248], [2.596, 0.825, 17.161], [2.575, 4.387, 15.327], [7.013, 0.474, 15.771], [4.666, 6.555, 15.165], [10.29, 9.892, 12.196], [8.356, 9.958, 15.991], [7.854, 2.085, 14.804], [4.432, 4.844, 15.442], [10.482, 5.735, 11.976], [9.319, 0.623, 19.014], [4.299, 8.713, 15.264], [6.044, 0.678, 19.69], [8.027, 5.204, 13.176], [7.218, 2.252, 17.123], [1.377, 0.837, 18.973], [6.502, 3.687, 19.229], [1.814, 2.116, 21.187], [5.006, 4.659, 17.218], [1.638, 1.592, 15.177], [1.104, 3.172, 15.715], [1.058, 7.558, 16.902], [4.092, 9.289, 20.621], [9.472, 5.852, 20.785]]}, "structure_after_r2SCAN": {"cell_angstrom": [10.5, 10.5, 30.0], "elements": "O O O O O O O O O Si O O Si Si O Si Si Si O O O O O O O Si O O O O O Si O O O O O O O O O O Si Si Si O Si O O O Si O O O Si Si O O Si Si Si O Si O Si Si O O Si O Si Si O Hf O O O O O O O Hf Hf O O O Hf Hf O Hf O O O Hf Hf O Hf O O O Hf O O O O O O Hf O O O O Hf O O Hf O Hf Hf O O O O Hf O Hf O O O O O Hf O Hf Hf O Hf Hf O Hf O Hf O O Mo O O Nb O O Nb O Nb O O O O Nb O O Mo O O O O O O O O Nb Nb O O", "tags": "10010001001010111010110111011000110111100011001000000010111011111011000022212112122111212112221111111212121121222111112212211211122222122122212211111111111111111111111111111", "positions_angstrom": [[2.666, 2.422, 10.176], [7.977, 2.748, 6.913], [0.426, 9.484, 7.495], [2.55, 6.763, 12.133], [2.584, 2.646, 5.785], [4.185, 0.449, 6.246], [9.515, 9.741, 5.308], [1.628, 5.703, 9.921], [2.039, 4.202, 7.811], [7.746, 1.691, 8.108], [8.142, 0.458, 11.486], [6.371, 1.012, 7.651], [2.687, 0.96, 9.476], [0.568, 9.525, 5.868], [5.482, 4.115, 13.714], [5.36, 5.234, 9.776], [1.64, 5.604, 11.517], [9.56, 9.828, 8.283], [8.148, 8.271, 11.798], [1.297, 8.131, 5.371], [8.287, 6.474, 10.059], [4.165, 0.334, 9.824], [8.597, 4.931, 5.671], [6.387, 8.949, 10.239], [7.568, 2.233, 9.616], [2.53, 2.6, 11.781], [0.085, 3.268, 6.283], [3.637, 10.157, 15.424], [5.883, 6.527, 10.648], [8.351, 9.051, 7.527], [9.152, 0.88, 8.113], [5.559, 10.349, 6.904], [3.956, 2.394, 12.5], [2.339, 9.412, 12.394], [2.138, 6.81, 7.547], [1.533, 0.043, 10.173], [9.482, 9.352, 9.809], [6.57, 2.432, 12.046], [9.122, 2.982, 11.59], [9.245, 4.48, 8.255], [2.243, 1.184, 7.937], [7.773, 6.522, 7.622], [7.162, 7.553, 10.689], [3.345, 8.201, 12.032], [9.147, 3.828, 6.747], [1.614, 5.299, 5.488], [5.266, 3.333, 12.318], [8.038, 7.598, 5.285], [1.598, 0.23, 5.535], [6.657, 4.666, 8.882], [1.607, 3.85, 6.293], [4.051, 5.562, 8.805], [10.165, 6.702, 6.651], [6.602, 9.758, 5.764], [7.839, 1.996, 11.183], [1.216, 6.734, 6.212], [1.474, 1.483, 12.306], [4.526, 8.323, 13.082], [4.887, 9.352, 9.71], [2.69, 1.112, 6.368], [8.717, 3.136, 15.874], [2.014, 4.117, 12.051], [8.995, 9.589, 11.344], [3.836, 8.367, 10.467], [1.281, 10.443, 11.792], [8.066, 5.465, 8.803], [4.962, 4.202, 10.965], [5.44, 8.548, 16.576], [8.619, 6.443, 6.249], [5.19, 9.317, 8.136], [2.451, 5.576, 8.559], [8.099, 9.102, 5.915], [6.039, 4.08, 22.596], [4.569, 7.581, 23.984], [3.273, 2.334, 24.358], [4.581, 5.506, 20.077], [5.716, 9.33, 24.409], [4.518, 2.083, 16.582], [8.523, 4.732, 15.859], [8.568, 4.082, 22.406], [6.141, 9.916, 14.457], [7.155, 5.83, 22.887], [1.905, 2.333, 22.884], [1.75, 4.153, 19.149], [7.35, 5.895, 20.628], [1.009, 5.74, 17.172], [1.906, 9.332, 22.881], [9.398, 6.099, 17.004], [10.967, 2.33, 24.41], [0.608, 9.66, 19.031], [7.663, 2.328, 20.867], [3.274, 9.335, 24.356], [3.272, 5.836, 24.357], [4.569, 0.58, 23.986], [8.574, 4.065, 20.308], [10.346, 7.613, 18.563], [3.318, 3.934, 20.348], [1.459, 9.479, 17.103], [8.024, 9.137, 18.618], [10.127, 2.836, 20.317], [3.403, 0.576, 20.193], [3.319, 7.582, 22.399], [2.143, 2.788, 17.191], [5.714, 5.83, 24.409], [9.782, 4.593, 18.486], [8.523, 5.833, 24.363], [4.416, 2.484, 19.456], [6.003, 2.173, 18.116], [0.789, 4.083, 22.597], [7.262, 9.204, 20.832], [0.79, 7.583, 22.596], [10.967, 9.332, 24.409], [9.82, 7.582, 23.989], [10.372, 7.419, 15.752], [2.931, 7.677, 15.45], [6.182, 5.68, 18.818], [10.242, 2.816, 16.471], [6.075, 9.41, 18.599], [4.568, 4.08, 23.987], [8.569, 0.582, 22.404], [9.829, 9.322, 20.546], [8.525, 2.334, 24.364], [8.57, 7.581, 22.405], [10.919, 2.562, 18.595], [2.192, 5.962, 20.773], [7.156, 2.332, 22.889], [2.055, 9.468, 20.501], [2.373, 7.325, 18.64], [5.32, 7.526, 18.91], [3.319, 0.582, 22.4], [6.041, 0.582, 22.597], [9.822, 0.58, 23.988], [0.79, 0.582, 22.593], [1.904, 5.834, 22.883], [3.712, 7.553, 20.196], [5.716, 2.331, 24.414], [7.157, 9.332, 22.886], [8.366, 0.413, 20.272], [6.043, 7.581, 22.596], [9.819, 4.081, 23.99], [8.524, 9.334, 24.362], [8.616, 7.714, 20.091], [3.316, 4.082, 22.402], [10.966, 5.832, 24.411], [9.573, 4.367, 12.739], [7.882, 6.6, 18.192], [6.438, 0.298, 16.991], [0.902, 5.915, 19.285], [4.13, 10.543, 18.143], [10.595, 3.992, 14.134], [3.104, 0.95, 16.879], [2.931, 4.641, 15.117], [7.457, 0.628, 15.442], [5.25, 6.721, 14.859], [10.336, 9.855, 12.188], [8.816, 10.137, 15.631], [8.365, 2.294, 14.516], [4.784, 5.061, 15.248], [10.539, 5.708, 11.923], [9.84, 0.762, 18.791], [4.765, 8.813, 15.005], [6.518, 0.77, 19.398], [8.166, 5.136, 13.17], [7.669, 2.342, 16.822], [1.889, 0.927, 18.672], [6.988, 3.808, 18.896], [2.301, 2.229, 20.864], [5.369, 4.855, 16.993], [2.119, 1.803, 14.913], [1.544, 3.343, 15.53], [1.529, 7.658, 16.6], [4.594, 9.408, 20.329], [9.991, 6.023, 20.522]]}, "run_times": ["melt and quench of 2 cells with the learned potential PET-MAD, 64 runs (173 atoms): 2,499 to 8,274 s each on 4 vCPUs (AMD EPYC, Intel Xeon).", "r²SCAN relaxation, 127 runs (173 atoms): 129 to 1,338 s each on 16 vCPUs (AMD EPYC, Intel Xeon).", "HSE06 single point, 4 runs (173 atoms): 445 to 1,099 s each on 16 vCPUs (AMD EPYC, Intel Xeon)."]}